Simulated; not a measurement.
{"material": "amorphous SiO₂/largely crystalline HfO₂ with an oxide layer of 75% U and 25% Yb", "family": "dipole layers between amorphous silica and largely crystalline hafnia", "design": {"dopant": "U", "codopant": "Yb", "share": 25}, "added_cations_1e14_per_cm2": {"U": 5.44, "Yb": 1.81}, "method": "Learned potentials made this structure. NEP89 quenched the two films, and PET-MAD relaxed them, and then, with every mass set to 25 u, melted the middle of the stack at 5000 K, held it at 3200 K for 4.5 ps, cooled it to 1400 K in 9 ps and then to 100 K, and relaxed it. r²SCAN in VASP at 420 eV (PAW, Γ point, dipole correction) then relaxed it for up to 12 steps, towards 0.12 eV/Å. Atoms tagged 0 stayed where the potentials put them, and those tagged 2 moved as one body. A threshold shift is the vacuum step of a blank, which is the same stack with a layer of HfO₂, less this stack's. The learned potential is poor for open 4f shells, so it melted Lu in place of Yb, and only the DFT relaxation tells the two apart. There Yb is trivalent, with its 4f electrons held in the core, so their levels are left out of the gap. Our DFT code has no PAW file of Eu, Gd or Yb with 4f in the core, so VASP calculated these cells. The undoped ones are our DFT code's.", "check_against_measurements": "This method missed its check: for six elements, differences between mean shifts were 0.32 V off, where 0.25 was allowed and predicting no change gives 0.44. That supports a large change's direction, and not its size. The other quantities are unchecked. No measured shift was compared for U. No measured shift was compared for Yb.", "limits": "There is no silicon channel, gate metal or fixed charge, and the layer was put at the interface by hand. The potentials have no explicit long-range electrostatics. PET-MAD's energies favour large dipoles more than r²SCAN's do, so it probably exaggerates differences between layers. The slab's free faces can set its gap. The melt's height is fixed by an assumed volume for each oxide, which the added thickness mostly repeats.", "note": "This is one small glass. Its step scatters from glass to glass by 0.6 to 1.2 V, depending on the layer, so only the mean of many is a prediction. A state's shares are of its weight inside VASP's PAW spheres, and another division would give other shares.", "zero_of_the_shifts": "The blank only adds HfO₂ to HfO₂, which should shift nothing, yet its vacuum step lies 0.26 ± 0.05 V from that of the stack with no layer, for an unknown cause. So the zero of these shifts is unsure by about that much, and those from the blank were mostly more negative than the measured ones. This layer's mean shift is negative from the blank and positive from the stack with no layer, so the calculation doesn't show which way it moves a threshold.", "threshold_shift_of_all_cells_V": {"mean": -0.079, "standard_error": 0.065, "cells": 127, "mean_from_the_stack_with_no_layer": 0.186}, "r2SCAN": {"vacuum_step_hafnia_less_silica_eV": -2.236, "slab_gap_eV": 1.165, "highest_filled_state_shares": {"O": 0.88, "Si": 0.01, "Hf": 0.0, "Yb": 0.11, "U": 0.0}, "lowest_empty_state_shares": {"O": 0.03, "Si": 0.0, "Hf": 0.01, "Yb": 0.0, "U": 0.96}, "threshold_shift_V": 1.351, "largest_force_left_eV_per_angstrom": 0.285, "dopants": {"U": {"effective_coordination_number": 4.73, "oxygen_bond_angstrom": 2.034, "share_of_its_oxygens_on_Si": 0.11, "share_of_its_oxygens_on_Hf": 0.59}, "Yb": {"effective_coordination_number": 4.74, "oxygen_bond_angstrom": 2.168, "share_of_its_oxygens_on_Si": 0.45, "share_of_its_oxygens_on_Hf": 0.27}}, "Si_O_Si_bridges": 44, "oxygens_on_one_Si": 8, "O_O_bonds": 0}, "structure_from_the_learned_potentials": {"cell_angstrom": [10.5, 10.5, 30.0], "elements": "O Si O O O O Si O O O Si O O Si O O Si Si Si O O Si O O O Si Si O Si O O O Si O O Si Si O O Si O Si O Si O O O O Si Si O O Si O O Si O O Si O O O O O O O Si O O O Si O O O Hf O O O O O Hf O O Hf O O Hf O O O Hf O O O Hf O O O Hf O Hf O O O O O O O O O O O Hf O O Hf Hf Hf O O Hf O O Hf Hf Hf Hf Hf Hf Hf O O O Hf Hf Hf O O O O O O Hf O Yb O O O O O O O O O O O O O U U O O U O O O O U U U O O Yb", "tags": "01001000101100110111010010110011010010011000100000010010000101110110111111221222111211221221211221211122211212222211212222212122211111112111121211111111111111111111111111111", "positions_angstrom": [[7.891, 5.193, 6.266], [9.336, 1.834, 10.338], [6.822, 0.282, 7.995], [1.609, 0.13, 7.946], [1.706, 1.55, 10.266], [0.536, 1.276, 5.824], [8.693, 3.921, 6.93], [8.406, 7.182, 7.967], [1.161, 1.096, 12.861], [0.491, 7.145, 7.859], [8.924, 4.642, 10.043], [7.822, 1.829, 9.798], [2.058, 3.404, 5.316], [9.74, 7.282, 8.906], [9.633, 6.109, 10.051], [6.94, 8.835, 9.893], [4.563, 2.6, 8.204], [1.206, 8.59, 10.507], [3.625, 3.884, 10.68], [7.436, 4.743, 10.629], [5.439, 8.671, 7.699], [10.438, 10.451, 12.608], [3.94, 5.146, 5.177], [1.858, 6.798, 5.586], [4.946, 4.412, 11.394], [4.308, 0.776, 5.876], [6.456, 4.673, 11.932], [2.508, 9.565, 10.346], [6.03, 9.64, 8.849], [7.02, 7.79, 5.793], [4.455, 0.623, 15.958], [3.57, 0.817, 11.984], [7.302, 1.797, 8.262], [10.264, 8.619, 9.694], [4.41, 7.724, 5.431], [0.564, 7.515, 6.263], [3.901, 10.038, 10.975], [9.622, 7.086, 5.635], [4.414, 2.258, 5.127], [2.201, 1.728, 11.793], [9.545, 10.087, 13.867], [1.221, 1.483, 8.748], [6.127, 2.892, 8.302], [3.434, 6.524, 5.913], [8.088, 6.064, 19.117], [3.928, 3.719, 7.25], [5.436, 10.142, 5.518], [4.317, 1.161, 7.467], [8.194, 6.815, 6.386], [3.628, 3.622, 5.661], [8.135, 2.38, 6.978], [2.956, 4.97, 9.711], [0.884, 2.815, 6.245], [3.536, 6.479, 7.523], [10.117, 1.436, 8.97], [1.424, 10.497, 6.324], [8.848, 4.271, 8.49], [2.868, 0.084, 5.588], [5.616, 8.594, 6.082], [9.699, 3.392, 10.772], [0.703, 9.109, 6.005], [6.517, 6.126, 12.565], [2.642, 3.283, 11.859], [4.876, 10.381, 9.757], [10.112, 3.799, 6.156], [3.971, 2.632, 9.692], [3.233, 6.5, 9.201], [1.507, 2.741, 7.761], [4.543, 7.071, 9.9], [9.539, 0.76, 11.502], [6.471, 2.48, 14.079], [1.325, 9.881, 16.585], [3.192, 3.352, 20.93], [3.523, 8.951, 17.804], [10.192, 0.62, 23.344], [8.444, 10.004, 23.057], [0.05, 0.695, 21.196], [6.692, 9.682, 24.868], [8.443, 7.28, 22.865], [8.44, 2.03, 22.857], [4.925, 2.183, 20.755], [8.639, 0.861, 18.98], [10.11, 3.216, 20.736], [4.941, 8.534, 24.446], [1.618, 1.048, 18.976], [8.762, 4.765, 16.156], [1.441, 8.536, 24.449], [1.44, 4.758, 23.059], [8.202, 7.57, 14.991], [4.941, 10.005, 23.054], [8.441, 3.281, 24.443], [6.503, 0.912, 21.01], [8.442, 4.755, 23.057], [9.292, 8.4, 17.15], [6.42, 4.769, 18.495], [3.193, 1.989, 24.813], [3.196, 7.24, 24.822], [10.211, 5.982, 21.027], [6.692, 5.869, 23.348], [5.207, 9.218, 19.918], [9.967, 10.03, 19.785], [5.926, 8.926, 15.165], [4.939, 4.757, 23.058], [6.688, 7.241, 24.816], [6.69, 1.989, 24.811], [3.178, 0.856, 21.17], [6.072, 0.901, 13.639], [4.938, 7.282, 22.862], [4.956, 6.412, 19.039], [4.939, 2.031, 22.857], [10.188, 1.988, 24.816], [1.441, 10.006, 23.056], [3.191, 0.62, 23.342], [1.438, 7.284, 22.867], [10.189, 8.443, 21.028], [6.735, 10.444, 19.173], [8.443, 8.534, 24.448], [1.454, 7.462, 20.675], [3.19, 9.682, 24.869], [1.438, 2.033, 22.859], [4.94, 3.281, 24.443], [10.193, 9.68, 24.872], [10.189, 7.238, 24.825], [3.278, 10.1, 19.521], [10.191, 5.871, 23.351], [1.485, 2.257, 20.718], [1.44, 3.284, 24.445], [6.693, 0.618, 23.341], [3.19, 5.872, 23.35], [8.469, 7.245, 20.727], [8.065, 9.072, 19.966], [8.089, 3.578, 18.879], [1.22, 9.01, 19.148], [3.343, 4.856, 19.479], [4.846, 7.457, 20.789], [4.411, 2.583, 16.551], [6.69, 4.43, 24.871], [5.129, 3.059, 14.786], [6.635, 6.575, 21.277], [3.051, 8.647, 20.931], [2.14, 6.578, 18.91], [10.191, 4.429, 24.873], [1.016, 1.402, 17.052], [3.189, 4.43, 24.873], [8.269, 9.686, 15.461], [3.138, 9.096, 14.618], [7.742, 2.278, 15.053], [1.93, 7.222, 9.969], [6.524, 6.061, 16.857], [9.631, 0.809, 16.364], [4.178, 4.194, 17.803], [4.655, 9.1, 12.095], [2.432, 2.405, 16.265], [5.474, 3.983, 20.093], [4.73, 1.111, 18.969], [10.378, 5.842, 18.017], [10.226, 2.893, 17.631], [1.543, 3.877, 19.27], [9.994, 4.47, 19.298], [5.224, 7.696, 16.945], [6.886, 3.378, 12.818], [3.22, 6.115, 21.204], [1.726, 8.014, 17.103], [3.653, 6.889, 16.294], [6.592, 8.641, 17.786], [6.36, 3.083, 17.276], [7.042, 0.509, 17.101], [4.534, 10.185, 14.183], [8.256, 2.142, 17.111], [8.884, 6.582, 16.493], [0.73, 7.025, 15.856], [0.666, 9.101, 11.98], [5.946, 7.615, 11.229]]}, "structure_after_r2SCAN": {"cell_angstrom": [10.5, 10.5, 30.0], "elements": "O Si O O O O Si O O O Si O O Si O O Si Si Si O O Si O O O Si Si O Si O O O Si O O Si Si O O Si O Si O Si O O O O Si Si O O Si O O Si O O Si O O O O O O O Si O O O Si O O O Hf O O O O O Hf O O Hf O O Hf O O O Hf O O O Hf O O O Hf O Hf O O O O O O O O O O O Hf O O Hf Hf Hf O O Hf O O Hf Hf Hf Hf Hf Hf Hf O O O Hf Hf Hf O O O O O O Hf O Yb O O O O O O O O O O O O O U U O O U O O O O U U U O O Yb", "tags": "01001000101100110111010010110011010010011000100000010010000101110110111111221222111211221221211221211122211212222211212222212122211111112111121211111111111111111111111111111", "positions_angstrom": [[7.891, 5.193, 6.266], [9.32, 1.868, 10.344], [6.822, 0.282, 7.995], [1.609, 0.13, 7.946], [1.75, 1.517, 10.26], [0.536, 1.276, 5.824], [8.693, 3.921, 6.93], [8.406, 7.182, 7.967], [1.222, 1.11, 12.838], [0.491, 7.145, 7.859], [8.92, 4.681, 10.029], [7.811, 1.837, 9.805], [2.058, 3.404, 5.316], [9.74, 7.282, 8.906], [9.676, 6.121, 10.052], [6.96, 8.846, 9.89], [4.563, 2.6, 8.204], [1.234, 8.584, 10.467], [3.688, 3.882, 10.693], [7.432, 4.94, 10.603], [5.439, 8.671, 7.699], [10.515, 10.478, 12.548], [3.94, 5.146, 5.177], [1.858, 6.798, 5.586], [5.022, 4.361, 11.421], [4.308, 0.776, 5.876], [6.516, 4.706, 11.943], [2.568, 9.53, 10.353], [6.03, 9.64, 8.849], [7.02, 7.79, 5.793], [4.855, 0.606, 15.795], [3.628, 0.782, 11.995], [7.302, 1.797, 8.262], [10.279, 8.631, 9.68], [4.41, 7.724, 5.431], [0.564, 7.515, 6.263], [3.953, 10.016, 10.963], [9.622, 7.086, 5.635], [4.414, 2.258, 5.127], [2.268, 1.72, 11.767], [9.683, 10.102, 13.836], [1.221, 1.483, 8.748], [6.127, 2.892, 8.302], [3.434, 6.524, 5.913], [8.808, 6.217, 18.827], [3.928, 3.719, 7.25], [5.436, 10.142, 5.518], [4.317, 1.161, 7.467], [8.194, 6.815, 6.386], [3.628, 3.622, 5.661], [8.135, 2.38, 6.978], [3.025, 4.985, 9.748], [0.884, 2.815, 6.245], [3.536, 6.479, 7.523], [10.124, 1.471, 8.995], [1.424, 10.497, 6.324], [8.848, 4.271, 8.49], [2.868, 0.084, 5.588], [5.616, 8.594, 6.082], [9.644, 3.427, 10.798], [0.703, 9.109, 6.005], [6.504, 6.114, 12.672], [2.707, 3.268, 11.87], [4.903, 10.406, 9.754], [10.112, 3.799, 6.156], [3.992, 2.63, 9.702], [3.255, 6.504, 9.187], [1.507, 2.741, 7.761], [4.548, 7.112, 9.902], [9.567, 0.788, 11.5], [6.834, 2.46, 13.947], [1.849, 10.097, 16.404], [3.823, 3.486, 20.68], [4.09, 9.045, 17.517], [10.864, 0.769, 23.072], [9.116, 10.153, 22.785], [0.693, 0.818, 20.942], [7.364, 9.831, 24.597], [9.115, 7.429, 22.593], [9.112, 2.18, 22.586], [5.532, 2.326, 20.502], [9.31, 0.923, 18.678], [10.797, 3.375, 20.563], [5.613, 8.683, 24.174], [2.17, 1.157, 18.762], [9.302, 4.782, 16.072], [2.112, 8.685, 24.178], [2.112, 4.906, 22.788], [8.666, 7.628, 14.988], [5.613, 10.154, 22.783], [9.113, 3.43, 24.172], [7.102, 1.032, 20.692], [9.114, 4.904, 22.786], [10.049, 8.509, 17.009], [7.093, 4.926, 18.398], [3.864, 2.138, 24.542], [3.868, 7.389, 24.55], [10.876, 6.128, 20.768], [7.363, 6.018, 23.077], [5.818, 9.327, 19.516], [10.647, 10.156, 19.519], [6.337, 8.981, 14.981], [5.611, 4.906, 22.786], [7.36, 7.39, 24.545], [7.362, 2.138, 24.54], [3.83, 0.978, 20.896], [6.353, 0.93, 13.455], [5.609, 7.43, 22.59], [5.605, 6.543, 18.811], [5.611, 2.18, 22.586], [10.86, 2.137, 24.545], [2.113, 10.155, 22.785], [3.863, 0.769, 23.071], [2.11, 7.432, 22.596], [10.852, 8.577, 20.75], [7.416, 10.546, 18.94], [9.115, 8.682, 24.176], [2.123, 7.604, 20.42], [3.862, 9.831, 24.598], [2.11, 2.182, 22.588], [5.612, 3.43, 24.172], [10.865, 9.829, 24.601], [10.86, 7.387, 24.554], [3.854, 10.209, 19.266], [10.863, 6.02, 23.08], [2.116, 2.38, 20.493], [2.111, 3.433, 24.174], [7.365, 0.767, 23.07], [3.862, 6.021, 23.078], [9.151, 7.395, 20.487], [8.708, 9.19, 19.727], [8.755, 3.699, 18.768], [1.931, 9.149, 18.925], [3.934, 5.01, 19.256], [5.505, 7.614, 20.543], [5.049, 2.536, 16.657], [7.362, 4.579, 24.6], [5.63, 3.028, 14.847], [7.307, 6.715, 20.978], [3.737, 8.785, 20.685], [2.746, 6.654, 18.743], [10.862, 4.578, 24.602], [1.582, 1.569, 16.874], [3.861, 4.579, 24.602], [8.611, 9.742, 15.512], [3.515, 9.014, 14.708], [8.197, 2.257, 14.804], [1.942, 7.209, 9.954], [7.119, 6.146, 16.702], [10.158, 1.055, 16.108], [4.821, 4.258, 17.682], [4.777, 9.095, 12.079], [3.107, 2.508, 16.282], [6.156, 4.107, 19.933], [5.24, 1.337, 18.64], [11.078, 5.922, 17.68], [10.84, 3.077, 17.426], [2.165, 3.961, 19.033], [10.654, 4.587, 19.068], [5.844, 7.762, 16.758], [7.125, 3.405, 12.692], [3.925, 6.269, 20.965], [2.355, 8.2, 16.71], [4.26, 6.894, 16.202], [7.348, 8.73, 17.419], [7.037, 3.311, 17.128], [7.494, 0.734, 16.951], [4.855, 10.198, 14.069], [8.84, 2.376, 16.821], [9.512, 6.655, 16.391], [1.327, 7.214, 15.512], [0.713, 9.117, 11.94], [6.045, 7.528, 11.166]]}, "run_times": ["melt and quench of 2 cells with the learned potential PET-MAD, 64 runs (173 atoms): 2,969 to 5,810 s each on 4 vCPUs (AMD EPYC, Intel Xeon).", "r²SCAN relaxation in VASP, 127 runs (173 atoms): 1,730 to 6,597 s each on 16 vCPUs (AMD EPYC, Intel Xeon).", "HSE06 single point in VASP, 4 runs (173 atoms): 1,782 to 3,195 s each on 16 vCPUs (AMD EPYC, Intel Xeon).", "r²SCAN relaxation in VASP, with no result as it passed its time limit: 24,004 s on 16 vCPUs (Intel Xeon)."]}